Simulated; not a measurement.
{"formula": "K2InCl5·H2O", "space_group": "Pnma", "property": "large polarons", "method": {"name": "r²SCAN, by Fröhlich's model and Feynman's solution of it, from the band masses, the Born charges and the vibrations at Γ", "program": "dft", "known_error": "In our tests on six simple semiconductors and halides, the electrons' coupling lay within 20% of the value that follows from measurements in five (listed by Devreese, arXiv:cond-mat/0004497) and was half of it in CuCl (whose measured phonon we took from memory), and holes, edges of d or f bands and compounds of Pb, Bi or Po weren't tested."}, "notes": ["Spin–orbit coupling is left out. Where an edge is made of the levels of In, other than s levels, it can change that carrier's mass severalfold, and the other values change with the mass.", "Masses are in electron masses, at the polar phonons' energy from each band edge, and α is the Fröhlich coupling. The model leaves out short-range forces, which can trap a carrier whatever its α.", "The remaining notes are on the crystal's structure and ground state.", "The gap in r²SCAN is typically 20 to 30% too narrow, by our tests."], "caution": "Some of these results are doubtful; see the notes after them.", "structure": {"cell": {"a": 14.017, "b": 9.55, "c": 7.54}, "sites": [["K", "8d", 0.1522, 0.002, 0.1205], ["In", "4c", 0.3906, 0.25, 0.1911], ["O", "4c", 0.0223, 0.25, 0.4655], ["H", "8d", 0.0424, 0.1677, 0.5333], ["Cl", "4c", 0.2439, 0.25, 0.3782], ["Cl", "4c", 0.2935, 0.25, 0.9108], ["Cl", "4c", 0.4939, 0.25, 0.4662], ["Cl", "8d", 0.1033, 0.4876, 0.6945]], "relaxed_in": "r²SCAN", "starting_structure": "a measured one from the Crystallography Open Database"}, "values": {"electron_frohlich_coupling": null, "electron_polaron_binding_meV": null, "electron_polaron_mass_m_e": null, "hole_frohlich_coupling": null, "hole_polaron_binding_meV": null, "hole_polaron_mass_m_e": null, "mean_longitudinal_polar_phonon_meV": null}, "ground_state": {"method": "r²SCAN", "program": "dft", "energy_above_hull_meV_per_atom": 0, "magnetic_order": "none"}, "notes_on_the_results": {"notes": ["A vibration at Γ is too near zero to tell whether the crystal would distort. It lies at 12i cm⁻¹, and its kinetic energy is 89% Cl and 10% K.", "ε∞ is 2.59. What follows is for the undistorted crystal, and leaves out any vibration that stays imaginary with the long wave's own field. By the others, 1/ε∞ − 1/ε₀, as a mean over directions, is 0.249. The longitudinal polar modes that screen most lie between 9 and 38 meV. One mean stands for them only roughly. Of all this, only ε∞ counts as a value.", "Electrons, at Γ: the conductivity mass is 0.53, and α uses ⟨√m⟩² = 0.53. Summed over the polar modes, α is 4.65, and with a mean phonon of 23 meV the length √(ħ/2mω) is 17.7 Å. The polaron is bound by 115 meV, and its mass is 1.7. None of these numbers for the electrons counts as a value, since the crystal may distort.", "Holes, at Γ: their bands are flat in some direction, so they have no mass, and the model doesn't apply."]}, "run_times": {"this_property": ["r²SCAN DFPT Γ-point phonons, permittivity and Born charges with their ground state (44 atoms, 12 k-points, further k-points of its own for the field's response): 4.0 min on 16 vCPUs (Intel Xeon).", "r²SCAN single point with band energies (44 atoms, 12 k-points, bands at 56 k-points): 31 s on 16 vCPUs (Intel Xeon).", "Together these used 73 vCPU-minutes."]}}